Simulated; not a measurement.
{"formula": "Cr2P3O10", "space_group": "P2_1/m", "property": "relaxed structure and formation energy", "method": {"name": "r²SCAN+U (U = 1 eV on Cr)", "program": "dft", "known_error": "On oxides and halides with a U in our tests, it missed measured formation enthalpies by 0.03 eV per atom and volumes by 1% on average. Its competing phases and elements may have used one too. Put on one zero, their energies agreed within 0.13 meV per atom in nine of ten, but about one magnetic run in fifty ended in another state."}, "notes": ["The hull is built from a list of measured and predicted phases of these elements, in the same method. Most of those were relaxed by a learned potential and then loosely by DFT, which in a few left the potential's cell as it was.", "The energies of the metals with a U, and of O₂, F₂ and Cl₂, each have a shift that is fitted to measured formation enthalpies.", "The states at the Fermi level are averaged over about 0.1 eV.", "A label such as P1 counts that element's sites, in the structure's order.", "The formation energy is relative to Cr's fitted energy, black P (measured enthalpies usually start from red P or else from white P, which lies higher) and O₂'s fitted energy.", "r²SCAN+U can choose the wrong magnetic order, or give one to a crystal that really has none."], "caution": "Some of these results are doubtful; see the notes after them.", "values": {"formation_energy_eV_per_atom": -2.362, "energy_above_hull_meV_per_atom": 62, "band_gap_eV": 0.0, "states_at_fermi_level_per_eV_per_atom": 0.18, "unenhanced_sommerfeld_coefficient_mJ_per_K2_per_mol_of_atoms": 0.42, "density_g_per_cm3": 3.43, "volume_Å3_per_atom": 11.53, "magnetic_order": "antiferromagnetic", "kind_of_order_is_decided_in_this_method": true, "net_moment_μB_per_formula_unit": 0.0, "dimensions_of_bonding": 3, "is_polar": false, "nearest_neighbours_Å": {"P–O": 1.49, "Cr–O": 1.94}, "neighbours": {"Cr": "6 O at 1.94 to 2.25 Å [CrO₆ octahedron, uneven bonds, angles 77 to 110°]", "P1, P2 and P3": "4 O at 1.49 to 1.61 Å", "O1, O4 and O6": "1 P at 1.53 to 1.55 Å and 2 Cr at 2.06 to 2.25 Å", "O2 and O3": "2 P at 1.57 to 1.61 Å (136 to 139° apart)", "O5 and O7": "1 P at 1.49 to 1.51 Å and 1 Cr at 1.94 to 2.02 Å (P–O–Cr 126 to 156°)"}, "shortest_distances_of_other_pairs_Å": {"Cr–Cr": 3.03}, "lowest_mixture_of_other_formulas": [{"formula": "Cr2P4O13", "space_group": "P2_1/c", "share_of_atoms": 0.507, "formation_energy_eV_per_atom": -2.445, "structure_is_from": "the Materials Project"}, {"formula": "CrPO4", "space_group": "Imma", "share_of_atoms": 0.48, "formation_energy_eV_per_atom": -2.47, "structure_is_from": "the Materials Project"}, {"formula": "P", "share_of_atoms": 0.013}], "energy_above_that_mixture_meV_per_atom": 62}, "structure": {"cell": {"a": 4.661, "b": 8.385, "c": 8.953, "beta": 98.6}, "sites": [["Cr", "4f", 0.0556, 0.0694, 0.3264], ["P", "2e", 0.326, 0.25, 0.8114], ["P", "2e", 0.4782, 0.25, 0.142], ["P", "2e", 0.6053, 0.25, 0.534], ["O", "2e", 0.2952, 0.25, 0.4442], ["O", "2e", 0.5269, 0.25, 0.9681], ["O", "2e", 0.5767, 0.25, 0.707], ["O", "2e", 0.7951, 0.25, 0.225], ["O", "4f", 0.1577, 0.0993, 0.7889], ["O", "4f", 0.2298, 0.5972, 0.493], ["O", "4f", 0.3252, 0.0974, 0.1721]], "relaxed_in": "r²SCAN+U (U = 1 eV on Cr)", "before_relaxation": {"source": "a calculated one from the Materials Project", "space_group": "P2_1/m", "cell": {"a": 4.721, "b": 8.571, "c": 9.098, "beta": 99.86}, "sites": [["Cr", "4f", 0.0509, 0.0667, 0.3241], ["P", "2e", 0.3265, 0.25, 0.8173], ["P", "2e", 0.4703, 0.25, 0.1437], ["P", "2e", 0.6001, 0.25, 0.5409], ["O", "2e", 0.2938, 0.25, 0.4445], ["O", "2e", 0.5334, 0.25, 0.9739], ["O", "2e", 0.5675, 0.25, 0.7119], ["O", "2e", 0.7854, 0.25, 0.234], ["O", "4f", 0.1616, 0.1005, 0.7971], ["O", "4f", 0.2339, 0.5996, 0.4821], ["O", "4f", 0.3152, 0.0999, 0.1687]]}}, "notes_on_the_results": {"notes": ["DFT reaches this structure both by itself and after a learned potential has taken the relaxation's first steps. No distortion of lower symmetry was looked for, except any that an order of spins or orbitals brings, so the crystal may be unstable against one.", "Through its 6 O, Cr shares edges with 2 Cr, and corners with 6 P. Through its 4 O, P1 shares corners with 2 Cr and 2 P (P–O–P 136 to 139°). Through its 4 O, P2 shares corners with 4 Cr and 1 P (P–O–P 136°). Through its 4 O, P3 shares corners with 6 Cr and 1 P (P–O–P 139°).", "No other structure of this formula was found to lie lower.", "Occupations of the d shells' natural orbitals, out of 1 for each spin, with U = 1 eV on Cr: Cr, majority 0.98 × 3, 0.62, 0.23 and minority 0.17, 0.14, 0.06 × 3.", "The electrons with a U may settle in several states, and this is the lowest that a search found in this cell.", "Any gap is under 0.05 eV. Its Fermi level lies about 0.2 eV above a gap of about 1.9 eV, with 4 electrons between them for every 60 atoms, and about 0.3 eV below a gap of about 0.7 eV, with 4 holes between them for every 60 atoms.", "The crystal comes out as a metal with its U, which suits insulators: a U favours moments, and an order of charges or orbitals that would open a gap can be missed."]}, "run_times": {"relaxation_and_ground_state": ["The learned potential PET-OMat, first guess at the structure, which DFT may not use (30 atoms): 19 s on 4 vCPUs (AMD EPYC).", "r²SCAN+U single point, 31 runs: from 11 s (30 atoms, 60 k-points, light settings) to 1.7 min (60 atoms, 150 k-points, spin-polarised) on 16 vCPUs (AMD EPYC), summing to 15 min.", "r²SCAN+U search for the lowest filling of the orbitals, 2 runs (30 atoms, spin-polarised, light settings): 24 s (12 k-points) and 59 s (8 k-points) on 4 vCPUs (AMD EPYC).", "r²SCAN+U search for the lowest filling of the orbitals (60 atoms, 6 k-points, spin-polarised, light settings): 15 s on 16 vCPUs (AMD EPYC).", "r²SCAN+U relaxation, 3 runs (spin-polarised): from 29 s (30 atoms, 54 k-points, 6 steps) to 2.2 min (60 atoms, 64 k-points, 8 steps) on 16 vCPUs (AMD EPYC), summing to 3.6 min.", "r²SCAN+U single point with band energies (60 atoms, 150 k-points, bands at 96 k-points, spin-polarised): 2.9 min on 16 vCPUs (AMD EPYC).", "Together these used 5.9 vCPU-hours."]}}